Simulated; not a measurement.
{"formula": "HfVO4", "space_group": "P2/c", "property": "infrared spectrum", "method": {"name": "r²SCAN+U (U = 1 eV on V), from the harmonic vibrations at Γ and the Born charges, with those charges from Berry phases, and with the electronic permittivity in HSE06", "program": "dft", "known_error": "In our tests of r²SCAN on 200 measured infrared and Raman lines of 41 crystals, half of the frequencies were within 1.6% and nine in ten within 7%, soft ones worst, but no intensity was compared with a measurement; none of those tests was on a magnet."}, "notes": ["In our tests HSE06's electronic permittivity was 5% below the measured one in MnO, and 7 to 25% below PBEsol+U's in four oxides.", "By symmetry, the optical modes are 8Ag + 10Bg, seen in Raman spectra alone; and 7Au + 8Bu, seen in infrared spectra alone.", "Only a few kinds of bond are examined in naming a mode's motion, so it may also stretch others.", "The lines are at their harmonic, transverse frequencies. Stability away from Γ wasn't calculated. Intensities are areas, averaged over directions and for a mole of the formula as it's written. A relative one has the largest as 100, and is null where symmetry forbids the line. Brackets give the direction of the field that is absorbed. Only the main shares of the kinetic energy are given.", "The values leave out spin–orbit coupling.", "The remaining notes are on the crystal's structure and ground state.", "r²SCAN+U can choose the wrong magnetic order, or give one to a crystal that really has none.", "A U can give moments to a compound with one d electron that really has none, as it does the metal SrVO₃, and VO₂, whose ions really pair."], "caution": "Some of these results are doubtful; see the notes after them.", "structure": {"cell": {"a": 4.852, "b": 5.116, "c": 5.002, "beta": 96.78}, "sites": [["Hf", "2e", 0, 0.2389, 0.25], ["V", "2f", 0.5, 0.6985, 0.25], ["O", "4g", 0.2365, 0.0789, 0.5948], ["O", "4g", 0.2527, 0.4359, 0.9822]], "relaxed_in": "r²SCAN+U (U = 1 eV on V)", "starting_structure": "a calculated one from the Alexandria database"}, "values": {"infrared_active_lines": 15, "strongest_line_cm-1": 619, "its_intensity_km_per_mol": 1512, "total_intensity_km_per_mol": 7648, "highest_polar_longitudinal_frequency_cm-1": 850, "lines": [{"frequency_cm-1": 115, "symmetry": "Bg", "relative_intensity": null, "raman_active": true, "kinetic_energy": "Hf 95%"}, {"frequency_cm-1": 133, "symmetry": "Bg", "relative_intensity": null, "raman_active": true, "kinetic_energy": "Hf 88%"}, {"frequency_cm-1": 146, "symmetry": "Ag", "relative_intensity": null, "raman_active": true, "kinetic_energy": "Hf 85%"}, {"frequency_cm-1": 184, "symmetry": "Bu (⊥ b)", "relative_intensity": 32, "raman_active": false, "kinetic_energy": "O 72%, Hf 22%"}, {"frequency_cm-1": 203, "symmetry": "Bu (⊥ b)", "relative_intensity": 18, "raman_active": false, "kinetic_energy": "V 56%, Hf 24%, O 20%"}, {"frequency_cm-1": 204, "symmetry": "Au (∥ b)", "relative_intensity": 9, "raman_active": false, "kinetic_energy": "V 43%, Hf 37%, O 20%"}, {"frequency_cm-1": 215, "symmetry": "Ag", "relative_intensity": null, "raman_active": true, "kinetic_energy": "O 85%"}, {"frequency_cm-1": 242, "symmetry": "Bu (⊥ b)", "relative_intensity": 35, "raman_active": false, "kinetic_energy": "O 82%"}, {"frequency_cm-1": 250, "symmetry": "Bg", "relative_intensity": null, "raman_active": true, "kinetic_energy": "O 80%, V 20%"}, {"frequency_cm-1": 265, "symmetry": "Bg", "relative_intensity": null, "raman_active": true, "kinetic_energy": "V 86%"}, {"frequency_cm-1": 283, "symmetry": "Au (∥ b)", "relative_intensity": 3, "raman_active": false, "kinetic_energy": "O 98%"}, {"frequency_cm-1": 320, "symmetry": "Ag", "relative_intensity": null, "raman_active": true, "kinetic_energy": "O 98%"}, {"frequency_cm-1": 325, "symmetry": "Au (∥ b)", "relative_intensity": 31, "raman_active": false, "kinetic_energy": "O 84%, V 15%"}, {"frequency_cm-1": 328, "symmetry": "Bu (⊥ b)", "relative_intensity": 34, "raman_active": false, "kinetic_energy": "O 92%"}, {"frequency_cm-1": 355, "symmetry": "Ag", "relative_intensity": null, "raman_active": true, "kinetic_energy": "V 61%, O 32%"}, {"frequency_cm-1": 357, "symmetry": "Bu (⊥ b)", "relative_intensity": 27, "raman_active": false, "kinetic_energy": "O 48%, V 45%", "motion": "stretches V–O"}, {"frequency_cm-1": 381, "symmetry": "Bg", "relative_intensity": null, "raman_active": true, "kinetic_energy": "V 59%, O 28%"}, {"frequency_cm-1": 413, "symmetry": "Bu (⊥ b)", "relative_intensity": 85, "raman_active": false, "kinetic_energy": "O 89%"}, {"frequency_cm-1": 420, "symmetry": "Bg", "relative_intensity": null, "raman_active": true, "kinetic_energy": "O 97%"}, {"frequency_cm-1": 439, "symmetry": "Ag", "relative_intensity": null, "raman_active": true, "kinetic_energy": "O 97%", "motion": "stretches V–O"}, {"frequency_cm-1": 448, "symmetry": "Au (∥ b)", "relative_intensity": 69, "raman_active": false, "kinetic_energy": "O 81%, V 18%"}, {"frequency_cm-1": 484, "symmetry": "Bg", "relative_intensity": null, "raman_active": true, "kinetic_energy": "O 94%"}, {"frequency_cm-1": 522, "symmetry": "Bg", "relative_intensity": null, "raman_active": true, "kinetic_energy": "O 98%"}, {"frequency_cm-1": 524, "symmetry": "Ag", "relative_intensity": null, "raman_active": true, "kinetic_energy": "O 98%"}, {"frequency_cm-1": 552, "symmetry": "Bu (⊥ b)", "relative_intensity": 33, "raman_active": false, "kinetic_energy": "O 85%", "motion": "stretches V–O"}, {"frequency_cm-1": 583, "symmetry": "Au (∥ b)", "relative_intensity": 15, "raman_active": false, "kinetic_energy": "O 96%", "motion": "stretches V–O"}, {"frequency_cm-1": 619, "symmetry": "Bu (⊥ b)", "relative_intensity": 100, "raman_active": false, "kinetic_energy": "O 69%, V 31%", "motion": "stretches V–O"}, {"frequency_cm-1": 649, "symmetry": "Au (∥ b)", "relative_intensity": 10, "raman_active": false, "kinetic_energy": "O 99%"}, {"frequency_cm-1": 659, "symmetry": "Bg", "relative_intensity": null, "raman_active": true, "kinetic_energy": "O 93%", "motion": "stretches V–O"}, {"frequency_cm-1": 664, "symmetry": "Ag", "relative_intensity": null, "raman_active": true, "kinetic_energy": "O 92%", "motion": "stretches V–O"}, {"frequency_cm-1": 716, "symmetry": "Bg", "relative_intensity": null, "raman_active": true, "kinetic_energy": "O 93%", "motion": "stretches V–O"}, {"frequency_cm-1": 733, "symmetry": "Au (∥ b)", "relative_intensity": 5, "raman_active": false, "kinetic_energy": "O 100%", "motion": "stretches V–O"}, {"frequency_cm-1": 792, "symmetry": "Ag", "relative_intensity": null, "raman_active": true, "kinetic_energy": "O 95%", "motion": "stretches V–O"}]}, "ground_state": {"method": "r²SCAN+U", "program": "dft", "energy_above_hull_meV_per_atom": 13, "magnetic_order": "antiferromagnetic"}, "notes_on_the_results": {"notes": ["The second strongest line, at 413 cm⁻¹, is 85% as strong as the strongest, so a small error could make them change places.", "The Born charges, as means over directions and each element's atoms, are 5.63 for Hf, 4.86 for V and −2.62 for O. A line's dipole needn't follow from the mean Born charges, since their principal values run from −4.25 to −1.24 for O."]}, "run_times": {"this_property": ["r²SCAN+U finite-difference Γ-point phonons with their ground state (24 atoms, 90 k-points, spin-polarised): 18 min on 16 vCPUs (AMD EPYC).", "r²SCAN+U single point with Berry-phase polarisation, 19 runs (24 atoms, 256 k-points, spin-polarised): 43 s to 2.2 min each on 16 vCPUs (AMD EPYC), summing to 35 min.", "HSE06 single point (24 atoms, 36 k-points, spin-polarised): 6.3 min on 16 vCPUs (AMD EPYC).", "HSE06 DFPT permittivity and Born charges with their ground state (24 atoms, 36 k-points, further k-points of its own for the field's response, spin-polarised): 8.5 min on 32 vCPUs (AMD EPYC).", "Together these used 20 vCPU-hours."]}}